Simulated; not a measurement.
{"formula": "Ca3Ti2O7", "space_group": "I4/mmm", "property": "orbital make-up of the electronic states", "method": {"name": "r²SCAN, with Löwdin's projections of the states", "program": "our DFT code", "known_error": "In our tests on 61 crystals, our DFT code and VASP agreed within 0.05 eV on a centre and 1 point on a share nine times in ten, but another choice of orbitals often changes a share by 10 to 60% of itself, and typically moves a centre by 0.1 eV, or by 0.3 for an early metal's d and 0.7 for a metal's p."}, "notes": ["Our DFT code projects the states on free atoms' orbitals, made orthogonal by Löwdin's method, and our own script averages over energy, so counts and shares are approximate.", "A shell's centre is the mean energy of the middle 80% of its filled states, over all its element's atoms, and its marks are the means around their 10% and 90% points. Its count includes its share of the bonds, so a formally empty shell has one too.", "What a shell has below the lowest energy that is counted, as in the 2s bands of N, O and F, is left out, so its count can be short.", "Energies are from the valence-band top, and states are counted down to −12 eV. A shell may have gaps between its marks, so its centre is a mean and needn't be a level. Weight in a distant band can pull a mark far out, and the centre too.", "The shares of the highest filled and the lowest empty state are means over any states that are degenerate with them. Those within 0.3 eV can differ, since a flatter band nearby can outweigh that state.", "The rest of the states lies in shells that aren't named, such as most elements' outer s, or in no orbital, as between the atoms. Most metals' empty p shells aren't projected on, so their neighbours' counts and shares take in part of that weight.", "The empty d shell of Ca is projected on for the shares, and not for the counts.", "The d shell of Ca is wide enough to take in part of the neighbours' states, so its weight in the filled states can be too high.", "The remaining notes are on the crystal's structure and ground state.", "The gap in r²SCAN is typically 20 to 30% too narrow, by our tests."], "values": {"filled_shells": {"Ti 3d": {"electrons_per_atom": 2.0, "centre_eV": -3.53, "lower_mark_eV": -4.6, "upper_mark_eV": -1.8}, "O 2p": {"electrons_per_atom": 5.1, "centre_eV": -2.28, "lower_mark_eV": -4.2, "upper_mark_eV": -0.6}}, "shares_within_0.3_eV_of_the_valence_band_top_percent": {"O 2p": 96, "Ca 3d": 2, "the rest": 1}, "shares_within_0.3_eV_of_the_conduction_band_bottom_percent": {"Ti 3d": 93, "Ca 3d": 4, "O 2p": 3}, "shares_of_the_highest_filled_state_percent": {"O 2p": 99, "Ca 3d": 1, "the rest": 1}, "shares_of_the_lowest_empty_state_percent": {"Ti 3d": 95, "Ca 3d": 5}}, "structure": {"cell": {"a": 3.842, "c": 19.48}, "sites": [["Ca", "2a", 0, 0, 0], ["Ca", "4e", 0, 0, 0.1851], ["Ti", "4e", 0, 0, 0.3993], ["O", "2b", 0, 0, 0.5], ["O", "4e", 0, 0, 0.3003], ["O", "8g", 0, 0.5, 0.0987]], "relaxed_in": "r²SCAN", "starting_structure": "a guess, made by putting other elements into another crystal's structure, and relaxing or resizing it with learned potentials"}, "ground_state": {"method": "r²SCAN", "program": "our DFT code", "energy_above_hull_meV_per_atom": 47, "magnetic_order": "none"}, "notes_on_the_results": {"notes": ["The remaining notes are on the crystal's structure and ground state.", "Another structure of this formula, one from the Materials Project in space group Cmc2_1, lies 36 meV per atom below the crystal."]}, "run_times": {"this_property": ["Our DFT code, r²SCAN single point with density of states, 2 runs (12 atoms, 7×7×7 k-mesh, 15×15×15 k-mesh for the density of states): 15 to 16 s each on 16 vCPUs (AMD EPYC).", "Of these, the runs added for the analysis of the shells (methods run: r²SCAN) used 4.3 vCPU-minutes.", "Of these, the runs added for the analysis of the band edges (methods run: r²SCAN) used 4.0 vCPU-minutes.", "A calculation may also rest on runs that weren't added for it."]}}